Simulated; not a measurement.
{"material": "amorphous SiO₂/largely crystalline HfO₂ with an oxide layer of 50% Dy and 50% W", "family": "dipole layers between amorphous silica and largely crystalline hafnia", "design": {"dopant": "Dy", "codopant": "W", "share": 50}, "added_cations_1e14_per_cm2": {"Dy": 3.63, "W": 3.63}, "method": "Learned potentials made this structure. NEP89 quenched the two films, and PET-MAD relaxed them, and then, with every mass set to 25 u, melted the middle of the stack at 5000 K, held it at 3200 K for 4.5 ps, cooled it to 1400 K in 9 ps and then to 100 K, and relaxed it. r²SCAN in our DFT code at 500 eV (PAW, Γ point, dipole correction) then relaxed it for up to 12 steps, towards 0.12 eV/Å. Atoms tagged 0 stayed where the potentials put them, and those tagged 2 moved as one body. The undoped stacks' and crystalline oxides' values were calculated beforehand in our DFT code, with the same PAW files. A threshold shift is the vacuum step of a blank, which is the same stack with a layer of HfO₂, less this stack's. The learned potential is poor for open 4f shells, so it melted Y in place of Dy, and only the DFT relaxation tells the two apart. There Dy is trivalent, with its 4f electrons held in the core, so their levels are left out of the gap.", "check_against_measurements": "This method missed its check: for six elements, differences between mean shifts were 0.32 V off, where 0.25 was allowed and predicting no change gives 0.44. That supports a large change's direction, and not its size. The other quantities are unchecked. Measured with Dy alone, in other stacks: about −0.25 V from a 1 nm cap, of which an unknown share reached the interface (Van Elshocht et al., Journal of Vacuum Science and Technology B 27, 209, 2009). No measured shift was compared for W.", "limits": "There is no silicon channel, gate metal or fixed charge, and the layer was put at the interface by hand. The potentials have no explicit long-range electrostatics. PET-MAD's energies favour large dipoles more than r²SCAN's do, so it probably exaggerates differences between layers. The slab's free faces can set its gap. The melt's height is fixed by an assumed volume for each oxide, which the added thickness mostly repeats.", "note": "This is one small glass. Its step scatters from glass to glass by 0.6 to 1.2 V, depending on the layer, so only the mean of many is a prediction. A state's shares are as our DFT code divides it among the atoms, and another division would give other shares.", "caution": "Some of these results are doubtful; see the notes after them.", "zero_of_the_shifts": "The blank only adds HfO₂ to HfO₂, which should shift nothing, yet its vacuum step lies 0.26 ± 0.05 V from that of the stack with no layer, for an unknown cause. So the zero of these shifts is unsure by about that much, and those from the blank were mostly more negative than the measured ones.", "threshold_shift_of_all_cells_V": {"mean": -0.297, "standard_error": 0.073, "cells": 128, "mean_from_the_stack_with_no_layer": -0.032}, "r2SCAN": {"vacuum_step_hafnia_less_silica_eV": -1.348, "slab_gap_eV": 2.293, "highest_filled_state_shares": {"Si": 0.01, "O": 0.96, "Hf": 0.01, "W": 0.0, "Dy": 0.01}, "lowest_empty_state_shares": {"Si": 0.01, "O": 0.37, "Hf": 0.03, "W": 0.58, "Dy": 0.01}, "threshold_shift_V": -0.18, "largest_force_left_eV_per_angstrom": 1.907, "dopants": {"Dy": {"effective_coordination_number": 4.97, "oxygen_bond_angstrom": 2.244, "share_of_its_oxygens_on_Si": 0.44, "share_of_its_oxygens_on_Hf": 0.31}, "W": {"effective_coordination_number": 4.57, "oxygen_bond_angstrom": 1.847, "share_of_its_oxygens_on_Si": 0.15, "share_of_its_oxygens_on_Hf": 0.65}}, "Si_O_Si_bridges": 42, "oxygens_on_one_Si": 12, "O_O_bonds": 0}, "structure_from_the_learned_potentials": {"cell_angstrom": [10.5, 10.5, 30.0], "elements": "Si O O O O O O O O O Si O Si O O Si Si Si O O O O Si O O O O O Si O O Si O O O Si Si O O O O O O O O Si O Si O O Si Si Si O Si Si Si Si O O Si O O Si O O O Si O O Si O O O Hf Hf Hf O O Hf Hf O O O O Hf O O O Hf O O Hf O O O Hf O O Hf Hf Hf O Hf O O O O Hf O Hf O O O Hf Hf O O O O Hf O Hf O Hf O O O O Hf O O O O O O O Hf O O O O Hf Hf W O O O Dy O W W O O Dy O O O O O Dy Dy O W O O O O O O", "tags": "10111111100010110000100100100100111111000100100010111111100011001100011121121111111122221112121212122121122122222111212221212212122211211121122211111111111111111111111111", "positions_angstrom": [[4.003, 5.28, 11.583], [1.604, 3.578, 8.695], [8.907, 1.562, 9.953], [1.303, 2.53, 11.067], [3.81, 5.409, 13.187], [7.97, 9.65, 9.893], [7.144, 0.851, 11.732], [5.45, 4.627, 11.372], [5.363, 9.717, 10.695], [5.848, 6.997, 9.057], [1.526, 3.075, 7.161], [8.261, 9.441, 5.43], [8.54, 1.717, 11.593], [1.726, 1.472, 7.096], [7.379, 8.975, 15.111], [10.094, 6.509, 10.224], [8.939, 3.014, 6.076], [4.393, 4.19, 7.103], [9.164, 0.213, 7.553], [5.529, 4.785, 6.045], [3.499, 1.134, 10.342], [5.599, 0.946, 6.259], [9.341, 0.075, 5.936], [2.547, 9.335, 14.266], [7.541, 5.536, 7.615], [2.897, 3.779, 6.498], [4.36, 0.706, 14.639], [0.413, 10.182, 5.674], [8.28, 0.438, 8.874], [9.748, 6.949, 11.796], [4.138, 5.215, 8.336], [7.196, 8.347, 6.062], [0.164, 4.994, 10.322], [7.24, 8.756, 12.33], [2.788, 9.23, 10.147], [1.363, 10.271, 13.731], [1.987, 8.386, 9.025], [5.691, 2.967, 14.173], [1.435, 9.415, 7.914], [3.192, 10.084, 6.026], [8.231, 4.339, 5.373], [9.676, 1.11, 12.57], [5.116, 2.912, 7.799], [6.744, 0.899, 8.589], [8.609, 6.67, 9.612], [7.1, 5.345, 6.055], [7.702, 2.66, 7.1], [7.386, 6.855, 8.558], [3.153, 7.482, 8.348], [7.171, 6.848, 5.375], [1.417, 3.931, 10.244], [4.285, 6.598, 9.122], [2.565, 1.622, 11.589], [8.299, 3.192, 12.352], [4.077, 10.193, 9.842], [6.636, 8.293, 13.793], [6.915, 9.85, 11.158], [1.708, 10.411, 6.657], [7.702, 8.119, 7.592], [9.097, 1.572, 5.285], [4.243, 2.292, 14.179], [3.945, 6.662, 10.701], [4.488, 10.1, 8.255], [6.295, 1.896, 7.397], [0.726, 7.516, 9.625], [1.817, 0.394, 12.343], [5.653, 8.899, 6.08], [4.717, 10.113, 6.646], [10.487, 3.394, 6.587], [2.724, 4.539, 10.919], [4.087, 9.608, 14.741], [6.856, 6.701, 14.034], [4.646, 5.914, 24.715], [3.657, 9.394, 21.007], [5.004, 2.536, 19.36], [6.085, 9.417, 23.188], [2.426, 4.19, 20.581], [9.572, 6.767, 14.78], [2.081, 6.22, 15.963], [10.332, 2.284, 19.286], [2.476, 7.76, 20.636], [1.404, 0.766, 18.919], [6.5, 9.146, 20.958], [9.573, 6.082, 17.762], [2.204, 5.916, 24.664], [0.834, 2.416, 23.183], [9.897, 9.416, 24.715], [4.97, 0.667, 22.897], [3.575, 5.957, 20.645], [2.367, 4.907, 14.52], [9.002, 2.627, 20.671], [10.219, 7.666, 22.9], [5.252, 9.345, 19.421], [4.971, 7.665, 22.902], [3.784, 4.091, 18.998], [10.22, 4.167, 22.899], [10.435, 9.375, 18.739], [2.204, 2.417, 24.656], [7.246, 4.904, 16.239], [8.75, 4.165, 24.292], [6.088, 2.416, 23.193], [7.635, 3.979, 20.628], [9.897, 5.916, 24.715], [7.623, 7.474, 20.6], [3.548, 2.475, 20.862], [4.97, 4.165, 22.901], [2.246, 0.664, 22.701], [8.341, 2.307, 15.865], [0.835, 5.917, 23.189], [2.204, 9.42, 24.662], [3.498, 4.164, 24.289], [7.455, 2.419, 24.671], [7.498, 4.162, 22.708], [6.417, 4.277, 18.889], [3.03, 7.498, 17.078], [5.022, 5.873, 19.129], [7.498, 0.671, 22.708], [9.354, 0.559, 18.603], [7.497, 7.666, 22.707], [4.645, 9.415, 24.712], [3.498, 0.664, 24.287], [6.184, 2.599, 20.958], [6.084, 5.915, 23.191], [8.806, 3.484, 18.293], [3.499, 7.664, 24.29], [7.455, 9.419, 24.662], [6.532, 7.342, 18.919], [2.248, 4.168, 22.703], [1.084, 9.413, 20.781], [8.749, 7.665, 24.291], [9.898, 2.415, 24.712], [10.219, 0.665, 22.897], [6.242, 2.127, 17.559], [3.226, 3.202, 15.068], [4.646, 2.413, 24.715], [1.099, 2.388, 20.947], [3.831, 7.913, 19.001], [2.625, 0.632, 20.642], [7.455, 5.917, 24.664], [1.532, 6.754, 13.366], [3.207, 1.319, 16.962], [2.247, 7.666, 22.706], [0.835, 9.416, 23.187], [8.75, 0.666, 24.291], [7.493, 3.365, 17.102], [3.54, 2.304, 12.678], [6.386, 5.86, 21.055], [6.358, 9.895, 17.964], [9.862, 2.57, 14.076], [0.095, 9.217, 13.578], [10.395, 6.077, 19.31], [1.575, 0.895, 16.872], [1.056, 6.06, 21.051], [5.09, 8.803, 13.771], [7.956, 7.125, 16.329], [0.961, 0.845, 14.931], [4.297, 0.646, 19.32], [1.339, 9.534, 17.139], [8.938, 5.62, 20.402], [9.123, 8.783, 17.286], [6.581, 4.545, 13.113], [7.861, 0.011, 16.798], [9.489, 7.899, 19.838], [10.452, 7.403, 13.407], [4.482, 6.199, 17.272], [4.089, 8.92, 16.203], [1.296, 7.358, 18.807], [0.538, 2.34, 17.149], [0.752, 4.386, 19.209], [0.65, 4.186, 13.982]]}, "structure_after_r2SCAN": {"cell_angstrom": [10.5, 10.5, 30.0], "elements": "Si O O O O O O O O O Si O Si O O Si Si Si O O O O Si O O O O O Si O O Si O O O Si Si O O O O O O O O Si O Si O O Si Si Si O Si Si Si Si O O Si O O Si O O O Si O O Si O O O Hf Hf Hf O O Hf Hf O O O O Hf O O O Hf O O Hf O O O Hf O O Hf Hf Hf O Hf O O O O Hf O Hf O O O Hf Hf O O O O Hf O Hf O Hf O O O O Hf O O O O O O O Hf O O O O Hf Hf W O O O Dy O W W O O Dy O O O O O Dy Dy O W O O O O O O", "tags": "10111111100010110000100100100100111111000100100010111111100011001100011121121111111122221112121212122121122122222111212221212212122211211121122211111111111111111111111111", "positions_angstrom": [[4.13, 5.142, 11.494], [1.604, 3.578, 8.695], [8.925, 1.495, 9.984], [1.266, 2.488, 11.056], [4.02, 5.178, 13.12], [7.96, 9.605, 9.804], [7.216, 0.671, 11.781], [5.583, 4.516, 11.245], [5.334, 9.749, 10.667], [5.848, 6.997, 9.057], [1.526, 3.075, 7.161], [8.261, 9.441, 5.43], [8.597, 1.55, 11.627], [1.726, 1.472, 7.096], [7.47, 8.723, 14.694], [10.123, 6.488, 10.171], [8.939, 3.014, 6.076], [4.393, 4.19, 7.103], [9.164, 0.213, 7.553], [5.529, 4.785, 6.045], [3.46, 1.146, 10.24], [5.599, 0.946, 6.259], [9.341, 0.075, 5.936], [2.59, 9.051, 13.948], [7.541, 5.536, 7.615], [2.897, 3.779, 6.498], [4.21, 0.533, 14.608], [0.413, 10.182, 5.674], [8.28, 0.438, 8.874], [9.732, 6.957, 11.71], [4.138, 5.215, 8.336], [7.196, 8.347, 6.062], [0.238, 4.995, 10.344], [7.161, 8.482, 12.022], [2.8, 9.19, 10.136], [1.371, 9.96, 13.424], [2.001, 8.372, 9.0], [5.785, 2.602, 14.112], [1.435, 9.415, 7.914], [3.192, 10.084, 6.026], [8.231, 4.339, 5.373], [9.745, 0.893, 12.562], [5.116, 2.912, 7.799], [6.744, 0.899, 8.589], [8.649, 6.632, 9.551], [7.1, 5.345, 6.055], [7.702, 2.66, 7.1], [7.386, 6.855, 8.558], [3.178, 7.48, 8.332], [7.171, 6.848, 5.375], [1.46, 3.896, 10.252], [4.292, 6.589, 9.121], [2.527, 1.548, 11.514], [8.392, 3.01, 12.399], [4.052, 10.193, 9.814], [6.6, 8.068, 13.481], [6.902, 9.754, 11.051], [1.708, 10.411, 6.657], [7.702, 8.119, 7.592], [9.097, 1.572, 5.285], [4.242, 2.122, 14.131], [3.972, 6.57, 10.703], [4.488, 10.1, 8.255], [6.295, 1.896, 7.397], [0.743, 7.491, 9.565], [1.809, 0.21, 12.102], [5.653, 8.899, 6.08], [4.717, 10.113, 6.646], [10.487, 3.394, 6.587], [2.854, 4.366, 10.864], [4.055, 9.425, 14.57], [6.712, 6.486, 13.812], [4.282, 5.374, 24.025], [3.342, 8.867, 20.355], [4.524, 2.055, 18.5], [5.721, 8.877, 22.499], [2.046, 3.679, 19.899], [9.435, 6.188, 14.325], [1.401, 6.58, 15.17], [9.842, 1.834, 18.857], [2.228, 7.228, 20.009], [1.019, 0.362, 18.444], [6.091, 8.527, 20.222], [9.36, 5.57, 17.111], [1.841, 5.376, 23.974], [0.471, 1.876, 22.493], [9.533, 8.876, 24.025], [4.606, 0.127, 22.207], [3.239, 5.43, 19.937], [2.503, 4.825, 14.414], [8.589, 2.186, 20.245], [9.855, 7.126, 22.211], [4.96, 8.881, 18.64], [4.608, 7.125, 22.212], [3.29, 3.628, 18.253], [9.857, 3.627, 22.209], [10.192, 8.927, 18.279], [1.841, 1.877, 23.967], [7.052, 4.504, 15.639], [8.387, 3.625, 23.602], [5.724, 1.876, 22.504], [7.153, 3.467, 19.873], [9.533, 5.376, 24.025], [7.208, 6.885, 19.858], [3.169, 1.977, 20.101], [4.607, 3.625, 22.211], [1.882, 0.124, 22.012], [8.177, 1.901, 15.484], [0.472, 5.377, 22.499], [1.841, 8.88, 23.972], [3.135, 3.624, 23.6], [7.092, 1.879, 23.981], [7.135, 3.622, 22.018], [5.87, 3.769, 18.03], [2.447, 7.456, 16.552], [4.486, 5.389, 18.208], [7.134, 0.131, 22.018], [9.015, 0.054, 18.246], [7.134, 7.126, 22.017], [4.282, 8.875, 24.023], [3.135, 0.124, 23.597], [5.759, 2.085, 20.118], [5.721, 5.375, 22.501], [8.232, 2.981, 17.889], [3.136, 7.124, 23.601], [7.091, 8.879, 23.972], [6.299, 6.591, 18.039], [1.885, 3.628, 22.013], [0.775, 8.894, 20.189], [8.386, 7.125, 23.601], [9.535, 1.875, 24.022], [9.855, 0.125, 22.207], [5.865, 1.562, 16.836], [3.406, 3.156, 15.068], [4.282, 1.873, 24.026], [0.723, 1.921, 20.368], [3.61, 7.375, 18.382], [2.35, 0.105, 20.042], [7.092, 5.377, 23.974], [1.621, 6.207, 12.703], [2.932, 1.397, 16.875], [1.884, 7.126, 22.017], [0.472, 8.876, 22.497], [8.387, 0.126, 23.602], [7.05, 2.912, 16.485], [3.494, 2.141, 12.661], [6.025, 5.295, 20.339], [6.329, 9.263, 17.39], [9.998, 2.377, 14.053], [0.171, 8.842, 13.431], [10.036, 5.596, 18.73], [1.401, 0.661, 16.529], [0.727, 5.55, 20.375], [5.102, 8.686, 13.615], [7.801, 6.766, 15.88], [1.063, 0.563, 14.628], [4.003, 0.099, 18.69], [1.265, 9.23, 16.716], [8.57, 5.103, 19.733], [9.104, 8.386, 16.715], [6.596, 4.314, 13.08], [7.791, -0.347, 16.313], [9.138, 7.388, 19.23], [10.65, 6.989, 13.275], [3.598, 5.69, 16.465], [3.954, 8.781, 16.056], [0.991, 6.948, 18.216], [0.098, 1.894, 16.64], [0.339, 3.872, 18.596], [0.967, 3.815, 13.857]]}, "notes_on_the_results": {"known_limit": "Where our DFT code holds a lanthanide's 4f shell in the core, it uses pslibrary's PAW files with an added f projector. That projector was set by agreement with VASP, so a repeat in VASP isn't wholly independent. "}, "run_times": ["melt and quench of 2 cells with the learned potential PET-MAD, 64 runs (170 atoms): 2,054 to 5,430 s each on 4 vCPUs (AMD EPYC, Intel Xeon).", "r²SCAN relaxation in our DFT code, 128 runs (170 atoms): 115 to 960 s each on 16 vCPUs (AMD EPYC, Intel Xeon).", "HSE06 single point in our DFT code, 4 runs (170 atoms): 704 to 1,156 s each on 16 vCPUs (AMD EPYC, Intel Xeon)."]}